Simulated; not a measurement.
{"formula": "Tl2(C2H2O4)(C2O4)", "space_group": "P2_1/c", "property": "band gap", "method": {"name": "HSE06, without phonons or spin–orbit coupling, but for the values that name the coupling", "program": "dft"}, "notes": ["HSE06's band edges were sought on its k-mesh, at points where the ground state's bands lie at or near their edges, and where its own levels pointed to a narrower gap. So a place that symmetry doesn't fix is usually taken from those bands, and is only rough.", "The change that spin–orbit coupling makes to the gap is from HSE06 made self-consistent with it.", "Coordinates of k are in the reciprocal axes of the conventional cell."], "structure": {"cell": {"a": 10.292, "b": 6.253, "c": 6.119, "beta": 94.35}, "sites": [["Tl", "4e", 0.1979, 0.0443, 0.4504], ["H", "4e", 0.2989, 0.571, 0.4359], ["C", "4e", 0.0567, 0.5493, 0.4406], ["C", "4e", 0.4907, 0.5881, 0.4114], ["O", "4e", 0.0306, 0.6816, 0.2915], ["O", "4e", 0.1697, 0.0157, 0.0063], ["O", "4e", 0.371, 0.65, 0.3614], ["O", "4e", 0.4173, 0.164, 0.1749]], "relaxed_in": "r²SCAN+rVV10", "starting_structure": "a calculated one from the Materials Project"}, "values": {"band_gap_eV": 4.11, "gap_type": "indirect", "valence_top_at": "zone-boundary point k = (0, 0, 0.5)", "conduction_bottom_at": "Γ", "least_direct_gap_eV": 4.3, "least_direct_gap_at": "near k = (0, 0.07, 0.4)", "band_gap_with_spin_orbit_eV": 4.08, "least_direct_gap_with_spin_orbit_eV": 4.28}, "ground_state": {"method": "r²SCAN+rVV10", "program": "dft", "energy_above_hull_meV_per_atom": 81, "band_gap_eV": 3.11, "band_gap_with_spin_orbit_eV": 3.09, "magnetic_order": "none"}, "notes_on_the_results": {"on_the_method": {"known_error": "In our tests on crystals other than halides to which it gave 4 to 6 eV, HSE06 missed 14 measured band gaps by 0.4 eV on average, nearly always too narrow, and 28 edges of absorption by as much, either way."}}, "run_times": {"this_property": ["HSE06 single point with band energies, 2 runs (32 atoms): 26 s (12 k-points, bands at 3 k-points) and 47 s (18 k-points, bands at 8 k-points) on 16 vCPUs (AMD EPYC).", "HSE06+SOC single point with band energies (32 atoms, 12 k-points, bands at 3 k-points): 1.9 min on 32 vCPUs (AMD EPYC).", "Together these used 80 vCPU-minutes."]}}